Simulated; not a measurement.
{"formula": "Y4Co3C5", "space_group": "C2/m", "property": "Bader charges", "method": {"name": "r²SCAN, with Bader's analysis of the density", "program": "our DFT code", "known_error": "In our tests on over 100 crystals, our DFT code's and VASP's mean charges of an element differed by 0.01 e in the median, and by about 0.3 e at most, in perchlorates, where our DFT code's match a calculation with all the electrons."}, "notes": ["Sites are numbered by element in the order of the structure's list, and are given only where an element's atoms differ by 0.05 e or more.", "A Bader charge is not an oxidation state: in a salt it's usually smaller, and in an alloy it also counts how the atoms share the space.", "Our own script averages the atoms' charges, and gives any maximum of the density on a bond between two like atoms of a non-metal or metalloid to those atoms.", "Electrons between the atoms, as in an electride, count as an atom's unless the density has a maximum there.", "The remaining notes are on the crystal's structure and ground state.", "r²SCAN puts the magnetic metals Cr, Fe and Co too low in energy beside many of their compounds, so one that has been made can seem unstable, most of all where that element is among its competing phases.", "r²SCAN can give a metal moments that are too large, or that the real one lacks, and can choose the wrong order."], "caution": "The crystal's structure or ground state is in some doubt; see the notes after the results.", "values": {"mean_charges_e": {"Y": 1.76, "Co": -0.31, "C": -1.22}, "charges_of_unlike_sites_e": {"Co1": -0.01, "Co2": -0.45, "C1": -1.44, "C2": -1.24, "C3": -1.09}, "mean_basin_volumes_Å3": {"Y": 15.2, "Co": 16.8, "C": 13.2}}, "structure": {"cell": {"a": 11.165, "b": 3.713, "c": 9.37, "beta": 114.5}, "sites": [["Y", "4i", 0.1039, 0, 0.395], ["Y", "4i", 0.2552, 0, 0.8323], ["Co", "2a", 0, 0, 0], ["Co", "4i", 0.4566, 0, 0.166], ["C", "2b", 0, 0.5, 0], ["C", "4i", 0.3143, 0, 0.3857], ["C", "4i", 0.3983, 0, 0.3153]], "relaxed_in": "r²SCAN", "starting_structure": "a calculated one from the Alexandria database"}, "ground_state": {"method": "r²SCAN", "program": "our DFT code", "energy_above_hull_meV_per_atom": 57, "magnetic_order": "ferromagnetic", "kind_of_order_is_decided_in_this_method": false}, "notes_on_the_results": {"notes": ["The remaining notes are on the crystal's structure and ground state.", "The magnetic order is undecided, since the lowest states are too close to rank with confidence."]}, "run_times": {"this_property": ["Our DFT code, r²SCAN single point with Bader charges (12 atoms, 960 k-points, spin-polarised): 1.8 min on 16 vCPUs (AMD EPYC)."]}}